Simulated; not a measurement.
{"formula": "Sr3Ni4In2", "space_group": "C2/m", "property": "orbital make-up of the electronic states", "method": {"name": "r²SCAN, with Löwdin's projections of the states", "program": "our DFT code", "known_error": "In our tests on 61 crystals, our DFT code and VASP agreed within 0.05 eV on a centre and 1 point on a share nine times in ten, but another choice of orbitals often changes a share by 10 to 60% of itself, and typically moves a centre by 0.1 eV, or by 0.3 for an early metal's d and 0.7 for a metal's p."}, "notes": ["Our DFT code projects the states on free atoms' orbitals, made orthogonal by Löwdin's method, and our own script averages over energy, so counts and shares are approximate.", "A shell's centre is the mean energy of the middle 80% of its filled states, over all its element's atoms, and its marks are the means around their 10% and 90% points. Its count includes its share of the bonds, so a formally empty shell has one too.", "Energies are from the Fermi level, and states are counted down to −12 eV, or −17 for In 5s and In 5p. A shell may have gaps between its marks, so its centre is a mean and needn't be a level. Weight in a distant band can pull a mark far out, and the centre too.", "Densities of states are of both spins, and are converged to about 5%, except beside narrow peaks and in dips. Those at the Fermi level are averaged over about 0.1 eV, so beside a steep edge they take in its tail.", "The rest of the states lies in shells that aren't named, such as most elements' outer s, or in no orbital, as between the atoms. Most metals' empty p shells aren't projected on, so their neighbours' counts and shares take in part of that weight.", "The empty d shell of Sr is projected on for the shares, and not for the counts.", "The d shell of Sr is wide enough to take in part of the neighbours' states, so its weight at the Fermi level can be too high.", "These states are calculated without spin–orbit coupling, which would split In 5p."], "values": {"filled_shells": {"Ni 3d": {"electrons_per_atom": 9.0, "centre_eV": -1.41, "lower_mark_eV": -2.3, "upper_mark_eV": -0.7}, "In 5s": {"electrons_per_atom": 1.5, "centre_eV": -5.96, "lower_mark_eV": -7.3, "upper_mark_eV": -2.3}, "In 5p": {"electrons_per_atom": 2.9, "centre_eV": -2.33, "lower_mark_eV": -4.0, "upper_mark_eV": -0.4}}, "states_at_the_fermi_level_per_eV_per_atom": 0.69, "mean_states_per_eV_per_atom_in_ranges_from_the_fermi_level": {"−1.5 to 0 eV": 1.85, "−0.3 to 0 eV": 0.72, "0 to 0.3 eV": 0.63, "0 to 1.5 eV": 0.6}, "shares_at_the_fermi_level_percent": {"Ni 3d": 44, "In 5p": 24, "Sr 4d": 19, "In 5s": 2, "the rest": 12}, "states_at_the_fermi_level_per_eV_per_atom_of_its_element": {"Sr 4d": 0.39, "Ni 3d": 0.69, "In 5s": 0.05, "In 5p": 0.73}}, "structure": {"cell": {"a": 10.985, "b": 4.36, "c": 8.69, "beta": 101.6}, "sites": [["Sr", "2a", 0, 0, 0], ["Sr", "4i", 0.3742, 0, 0.6205], ["Ni", "4i", 0.0814, 0, 0.6311], ["Ni", "4i", 0.2509, 0, 0.9207], ["In", "4i", 0.3231, 0, 0.2217]], "relaxed_in": "r²SCAN", "starting_structure": "a calculated one from the Alexandria database"}, "ground_state": {"method": "r²SCAN", "program": "our DFT code", "energy_above_hull_meV_per_atom": 96, "magnetic_order": "none"}, "notes_on_the_results": {"notes": ["Within 1.5 eV of the Fermi level the density of states, per eV and atom and averaged over about 0.1 eV, is highest (4.17) at −1.25 eV. It stays above half of that from −1.88 to −1.02 eV, which reaches beyond those 1.5 eV. Within 1.5 eV of the Fermi level it is lowest (0.43) at +0.85 eV."]}, "run_times": {"this_property": ["Our DFT code, r²SCAN single point with density of states, 2 runs (9 atoms, 324 k-points, 2,048-point k-mesh for the density of states): 51 to 61 s each on 16 vCPUs (AMD EPYC).", "Of these, the runs added for the analysis of the shells (methods run: r²SCAN) used 16 vCPU-minutes.", "Of these, the runs added for the analysis of the Fermi level (methods run: r²SCAN) used 14 vCPU-minutes.", "A calculation may also rest on runs that weren't added for it."]}}